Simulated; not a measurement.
{"material": "Pm-3m TmIn₃(110) on Fm-3m Ir₂P(110)", "family": "joints between two conductors", "design": {"substrate": "Ir2P", "film": "TmIn3", "fit": 1}, "method": "One abrupt interface between two stoichiometric slabs in vacuum, at 0 K, with the film strained to the substrate. Indices are on the axes of each space group's standard setting. Each crystal was relaxed beforehand in r²SCAN+rVV10 in VASP. The learned potential PET-MAD ranked its faces and endings, and with D3 chose the arrangement, and but for magnetic metals and some other magnets set the film's thinning and inner displacements and each slab's far face, which DFT holds as they are. r²SCAN+rVV10 in our DFT code (PAW, 480 eV, dipole correction) relaxed up to 6 Å on each side of the interface, and the same atoms of each slab alone, for up to three pairs of endings. The values are those of the pair with the highest work of separation less the cost of its two cuts, which is the potential's less what the bare slabs gain in DFT.", "check_against_measurements": {"summary": "The works were compared with published values for 30 pairs. The 6 pairs of solid elements, whose values rest on estimated surface energies, were 0.27 J/m² off (root mean square), but the 24 of a metal on a carbide, nitride or boride, mostly measured as liquid drops and then raised by 28% (the median by which the solid metals' calculated surface energies exceed their liquids' measured surface tensions), were 1.3 J/m² too high on average, and their differences hardly beat predicting none (1.15 against 1.26 J/m²). The work functions of 41 faces, nearly all of elements, were 0.31 eV off, and 0.11 eV too low on average. Works between other compounds, and the distance, are unchecked. About a fifth of the library was added after this comparison: most of its magnets, ordered alloys and semimetals, every crystal of over 24 atoms, and those with Pr, Nd or a noble gas.", "properties": {"work of separation": {"bar": "missed, with an error in a change of 1.18 J/m², against a bar of 0.45 and 1.44 for predicting no change", "least_change_taken_as_resolved": "1.45 J/m²"}, "contact potential": {"bar": "missed, with an error in a change of 0.41 eV, against a bar of 0.30 and 0.82 for predicting no change", "least_change_taken_as_resolved": "0.45 eV"}}}, "known_limit": "Where our DFT code holds a lanthanide's 4f shell in the core, it uses pslibrary's PAW files with an added f projector. That projector was set by agreement with VASP, so a repeat in VASP isn't wholly independent.", "warnings": ["The 4f electrons of Tm are held in the core, as for a trivalent atom, by pslibrary's PAW files with an added f projector that was set by agreement with VASP.", "Nothing tests how far the two crystals would react in time, or whether this interface could be grown. Other faces, endings or oxygen contents can give very different values."], "caution": "Some of these results are doubtful; see the notes after them.", "substrate": {"formula": "Ir2P", "space_group": "Fm-3m", "lattice_lengths_A": [5.531, 5.531, 5.531], "face": "(110)", "cells_in_the_ending": 1, "outer_planes_before_relaxing": "Ir₂P, Ir₂P at 2.0 Å", "on_the_relaxed_bare_face": "each element's outermost atom lies at a depth of 0.0 Å for P and 0.0 Å for Ir", "bare_work_function_eV": 5.13}, "film": {"formula": "TmIn3", "space_group": "Pm-3m", "lattice_lengths_A": [4.554, 4.554, 4.554], "face": "(110)", "cells_in_the_ending": 1, "outer_planes_before_relaxing": "TmIn, In₂ at 1.6 Å", "on_the_relaxed_bare_face": "each element's outermost atom lies at a depth of 0.0 Å for In and 0.3 Å for Tm", "note": "The lattice lengths are the unstrained crystal's, and the bare levels the strained film's.", "bare_work_function_eV": 3.54}, "fit": "3 cells of TmIn₃(110) on 4 of Ir₂P(110), with [1-11] along [1-10], in 86.5 Å² and 120 atoms; the film is strained by −0.8% and −0.8% in the plane and +0.8% along its normal", "values": {"work_of_separation_J_per_m2": 3.12, "shortest_distance_across_A": 2.78, "contact_potential_eV": -1.59}, "standard_errors": {}, "definitions": {"work_of_separation_J_per_m2": "The energy to part the interface into two relaxed slabs, with the film still strained.", "shortest_distance_across_A": "The shortest distance between an atom of the substrate and one of the film.", "contact_potential_eV": "The film's work function less the substrate's, on the bare faces that join."}, "search": ["the learned potential PET-MAD, with D3's dispersion, relaxed 32 placings of 2 pairs of endings, and has a work of separation of 3.12 J/m² for this one", "Ir₂P ends, before relaxing and in one cell of its face, in Ir₂P, Ir₂P at 2.0 Å", "TmIn₃ ends, before relaxing and in one cell of its face, in TmIn, In₂ at 1.6 Å", "the potential has no spin, and was given Y in place of Tm"], "other_endings": ["in the same DFT with TmIn₃ ending in In₂, TmIn at 1.6 Å, which ranks 0.50 J/m² behind: contact potential −1.07 eV and work of separation 2.61 J/m², with a bare work function of 4.07 eV for TmIn₃ and In–Ir nearest across (its joined cell's furthest atom, of In, moved 1.38 Å; less sure, for a rearranged joined cell)"], "bonding": "shortest distance across 2.78 Å (In–Ir, the film's atom first); contacts within 1.17 times their covalent radii and 0.7 Å of both atoms' shortest: In–Ir 11.6 per nm² at 2.78–2.88 Å, Tm–Ir 11.6 per nm² at 2.80–2.92 Å, Tm–P 6.9 per nm² at 3.13–3.21 Å", "structure": {"cell_A": [[7.822, 0.0, 0.0], [0.0, 11.062, 0.0], [0.0, 0.0, 38.4]], "symbols": "Ir Ir P Ir Ir P Ir Ir P Ir Ir P Ir Ir P Ir Ir P Ir Ir P Ir Ir P Ir Ir P Ir Ir P Ir Ir P Ir Ir P Ir Ir P Ir Ir P Ir Ir P Ir Ir P Ir Ir P Ir Ir P Ir Ir P Ir Ir P Ir Ir P Ir Ir P Ir Ir P Ir Ir P In In Tm In In In Tm In In In Tm In In In Tm In In In Tm In In In Tm In In In Tm In In In Tm In In In Tm In In In Tm In In In Tm In In In Tm In", "substrate_atoms": 72, "positions_from_the_learned_potential_A": [[3.91, 4.17, 7.44], [0.0, 1.36, 7.44], [1.96, 2.77, 7.43], [1.96, 1.38, 9.36], [1.96, 4.15, 9.36], [0.0, 0.0, 9.33], [0.0, 4.15, 11.3], [3.91, 1.38, 11.3], [1.96, 2.77, 11.31], [1.97, 1.38, 13.25], [1.97, 4.15, 13.25], [0.0, 0.0, 13.24], [0.02, 4.14, 15.16], [0.02, 1.38, 15.19], [1.95, 2.77, 15.22], [1.94, 1.37, 17.21], [1.94, 4.17, 17.2], [0.01, 10.99, 17.15], [3.91, 9.7, 7.44], [0.0, 6.89, 7.44], [1.96, 8.3, 7.43], [1.96, 6.92, 9.36], [1.96, 9.68, 9.36], [0.0, 5.53, 9.33], [0.0, 9.68, 11.3], [3.91, 6.91, 11.3], [1.96, 8.3, 11.31], [1.94, 6.91, 13.25], [1.95, 9.68, 13.25], [7.82, 5.53, 13.23], [0.01, 9.66, 15.21], [7.82, 6.93, 15.19], [1.96, 8.29, 15.22], [1.97, 6.88, 17.2], [1.98, 9.68, 17.2], [7.82, 5.58, 17.07], [0.0, 4.17, 7.44], [3.91, 1.36, 7.44], [5.87, 2.77, 7.43], [5.87, 1.38, 9.36], [5.87, 4.15, 9.36], [3.91, 0.0, 9.33], [3.91, 4.15, 11.3], [0.0, 1.38, 11.3], [5.87, 2.77, 11.31], [5.86, 1.38, 13.27], [5.87, 4.14, 13.26], [3.91, 11.06, 13.24], [3.91, 4.13, 15.19], [3.91, 1.4, 15.21], [5.9, 2.75, 15.24], [5.9, 1.34, 17.17], [5.91, 4.18, 17.14], [3.91, 0.07, 17.14], [0.0, 9.7, 7.44], [3.91, 6.89, 7.44], [5.87, 8.3, 7.43], [5.87, 6.92, 9.36], [5.87, 9.68, 9.36], [3.91, 5.53, 9.33], [3.91, 9.68, 11.3], [0.0, 6.91, 11.3], [5.87, 8.3, 11.31], [5.87, 6.92, 13.26], [5.87, 9.68, 13.27], [3.92, 5.53, 13.23], [3.89, 9.68, 15.19], [3.89, 6.92, 15.16], [5.84, 8.31, 15.25], [5.82, 6.88, 17.15], [5.84, 9.71, 17.16], [3.92, 5.48, 17.07], [7.18, 4.62, 30.97], [2.07, 2.7, 30.97], [7.23, 1.81, 29.26], [4.62, 3.66, 29.54], [2.05, 2.71, 27.72], [7.19, 4.61, 27.72], [4.62, 3.66, 26.03], [7.23, 1.82, 26.03], [7.19, 4.61, 24.34], [2.02, 2.76, 24.44], [7.24, 1.84, 22.81], [4.66, 3.63, 22.53], [1.99, 2.75, 21.27], [7.14, 4.63, 20.96], [4.04, 2.88, 18.78], [7.77, 2.69, 18.72], [1.96, 8.3, 30.97], [4.67, 6.39, 30.97], [2.01, 5.5, 29.26], [7.23, 7.34, 29.54], [4.65, 6.4, 27.72], [1.98, 8.3, 27.72], [7.23, 7.35, 26.03], [2.01, 5.5, 26.03], [2.0, 8.26, 24.43], [4.66, 6.4, 24.34], [2.02, 5.51, 22.82], [7.18, 7.36, 22.55], [4.73, 6.37, 20.87], [2.02, 8.27, 21.26], [7.71, 8.18, 18.78], [1.98, 5.53, 19.64], [4.57, 0.93, 30.97], [7.28, 10.08, 30.97], [4.62, 9.19, 29.26], [2.01, 11.03, 29.54], [7.26, 10.09, 27.72], [4.58, 0.92, 27.72], [2.01, 11.03, 26.03], [4.62, 9.19, 26.03], [4.61, 0.93, 24.37], [7.22, 10.08, 24.38], [4.59, 9.17, 22.81], [2.01, 11.04, 22.86], [7.16, 10.19, 21.19], [4.71, 0.8, 21.11], [1.99, 11.05, 19.72], [3.96, 8.37, 18.71]], "relaxed_positions_A": [[3.91, 4.17, 7.44], [0.0, 1.36, 7.44], [1.96, 2.77, 7.43], [1.96, 1.38, 9.36], [1.96, 4.15, 9.36], [0.0, 0.0, 9.33], [0.0, 4.15, 11.3], [3.91, 1.38, 11.3], [1.96, 2.77, 11.31], [1.97, 1.38, 13.27], [1.97, 4.15, 13.26], [-0.0, 0.0, 13.27], [0.03, 4.14, 15.21], [0.03, 1.38, 15.23], [1.95, 2.77, 15.24], [1.95, 1.37, 17.27], [1.96, 4.17, 17.26], [0.0, 11.0, 17.18], [3.91, 9.7, 7.44], [0.0, 6.89, 7.44], [1.96, 8.3, 7.43], [1.96, 6.92, 9.36], [1.96, 9.68, 9.36], [0.0, 5.53, 9.33], [0.0, 9.68, 11.3], [3.91, 6.91, 11.3], [1.96, 8.3, 11.31], [1.95, 6.91, 13.26], [1.95, 9.68, 13.27], [7.82, 5.53, 13.25], [0.02, 9.67, 15.24], [7.83, 6.93, 15.22], [1.96, 8.29, 15.24], [1.95, 6.88, 17.26], [1.96, 9.69, 17.26], [7.81, 5.58, 17.1], [0.0, 4.17, 7.44], [3.91, 1.36, 7.44], [5.87, 2.77, 7.43], [5.87, 1.38, 9.36], [5.87, 4.15, 9.36], [3.91, 0.0, 9.33], [3.91, 4.15, 11.3], [0.0, 1.38, 11.3], [5.87, 2.77, 11.31], [5.87, 1.39, 13.28], [5.87, 4.14, 13.28], [3.92, 11.06, 13.27], [3.91, 4.13, 15.21], [3.9, 1.39, 15.24], [5.89, 2.76, 15.27], [5.89, 1.33, 17.19], [5.89, 4.18, 17.18], [3.91, 0.06, 17.18], [0.0, 9.7, 7.44], [3.91, 6.89, 7.44], [5.87, 8.3, 7.43], [5.87, 6.92, 9.36], [5.87, 9.68, 9.36], [3.91, 5.53, 9.33], [3.91, 9.68, 11.3], [0.0, 6.91, 11.3], [5.87, 8.3, 11.31], [5.87, 6.92, 13.28], [5.87, 9.67, 13.28], [3.92, 5.54, 13.25], [3.89, 9.68, 15.23], [3.89, 6.92, 15.21], [5.85, 8.3, 15.27], [5.84, 6.88, 17.2], [5.85, 9.73, 17.18], [3.92, 5.47, 17.1], [7.17, 4.62, 30.94], [2.06, 2.71, 30.94], [7.22, 1.82, 29.22], [4.61, 3.66, 29.5], [2.04, 2.72, 27.68], [7.18, 4.61, 27.69], [4.61, 3.66, 26.0], [7.22, 1.82, 26.0], [7.18, 4.61, 24.31], [2.02, 2.75, 24.38], [7.23, 1.82, 22.81], [4.64, 3.63, 22.55], [1.97, 2.74, 21.24], [7.1, 4.57, 20.98], [4.01, 2.82, 18.75], [7.77, 2.71, 18.7], [1.95, 8.31, 30.94], [4.66, 6.39, 30.94], [2.0, 5.51, 29.22], [7.22, 7.35, 29.5], [4.64, 6.41, 27.68], [1.97, 8.3, 27.69], [7.22, 7.35, 26.0], [2.0, 5.51, 26.0], [1.98, 8.27, 24.38], [4.65, 6.4, 24.31], [2.01, 5.51, 22.8], [7.17, 7.37, 22.54], [4.73, 6.43, 20.92], [2.02, 8.28, 21.23], [7.74, 8.24, 18.75], [1.97, 5.52, 19.7], [4.56, 0.93, 30.94], [7.27, 10.08, 30.94], [4.61, 9.19, 29.22], [2.0, 11.04, 29.5], [7.25, 10.09, 27.68], [4.57, 0.93, 27.69], [2.0, 11.04, 26.0], [4.61, 9.2, 26.0], [4.6, 0.93, 24.34], [7.22, 10.08, 24.34], [4.59, 9.19, 22.8], [2.01, 11.04, 22.83], [7.15, 10.21, 21.13], [4.69, 0.8, 21.08], [1.99, 11.05, 19.71], [3.97, 8.36, 18.7]], "largest_force_eV_per_A": 0.044}, "notes_on_the_results": {"warnings": ["The joined cell has rearranged, moving an atom of In in TmIn₃ by 1.3 Å, and another search could end elsewhere."]}, "run_times": ["structure search with the learned potential PET-MAD and D3 (120 atoms): 210 s on 16 vCPUs (AMD EPYC).", "r²SCAN+rVV10 relaxation of a slab in our DFT code, 5 runs (48 to 120 atoms): 49 to 401 s each on 16 vCPUs (Intel Xeon).", "r²SCAN+rVV10 single point of a slab in our DFT code, 5 runs (48 to 120 atoms): 63 to 417 s each on 16 vCPUs (Intel Xeon)."]}